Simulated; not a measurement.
{"formula": "LaIn2Ge2", "space_group": "P-3m1", "property": "electric field gradients and quadrupole couplings", "method": {"name": "r²SCAN", "program": "dft", "known_error": "In our tests on 74 crystals, 83 quadrupole couplings of various elements lay typically 10% from the measured ones, and within 25% four times in five, though small ones can be far off."}, "notes": ["The gradients are for atoms at rest. Vzz is the tensor's principal value of largest size. A coupling is the size of eQVzz/h, for the isotope's tabulated quadrupole moment Q (Stone, IAEA, INDC(NDS)-0833, 2021).", "Spin–orbit coupling is left out, which can move the gradients at and beside In. In our tests it moved some heavy elements' by next to nothing, and Bi's in Bi₂Se₃ by over half."], "caution": "Some of these results are doubtful; see the notes after them.", "structure": {"cell": {"a": 4.645, "c": 6.994}, "sites": [["La", "1a", 0, 0, 0], ["In", "2d", "1/3", "2/3", 0.3518], ["Ge", "2d", "1/3", "2/3", 0.7499]], "relaxed_in": "r²SCAN", "starting_structure": "a calculated one from the Alexandria database"}, "values": {"sites": {"La": {"Vzz_1e21_V_per_m2": 1.49, "asymmetry": 0.0, "isotope": "139La", "quadrupole_coupling_size_MHz": 7.4, "highest_NQR_line_MHz": 1.59}, "In": {"Vzz_1e21_V_per_m2": -1.65, "asymmetry": 0.0, "Vzz_axis": "along c (towards a neighbouring Ge)", "isotope": "115In", "quadrupole_coupling_size_MHz": 30.8, "highest_NQR_line_MHz": 5.13}, "Ge": {"Vzz_1e21_V_per_m2": -3.27, "asymmetry": 0.0, "isotope": "73Ge", "quadrupole_coupling_size_MHz": 15.5, "highest_NQR_line_MHz": 2.58}}}, "ground_state": {"method": "r²SCAN", "program": "dft", "energy_above_hull_meV_per_atom": 8, "magnetic_order": "none"}, "notes_on_the_results": {"notes": ["By Löwdin's projections, In's p orbital along the axis of Vzz holds 0.60 electrons, and the two across it 0.58 each on average. These counts move charge from anions to cations, so they compare only between sites with like neighbours, and to about 0.03 electron. In our tests an imbalance of under 0.2 electron followed the gradient poorly.", "At La and Ge, a coarser mesh of k-points may change the gradient by up to a quarter, or by 0.04 × 10²¹ V/m² where it is small."]}, "run_times": {"this_property": ["r²SCAN single point with electric field gradients (5 atoms, 3,600 k-points): 12 s on 16 vCPUs (AMD EPYC).", "r²SCAN single point with electric field gradients (5 atoms, 1,728 k-points): 17 s on 4 vCPUs (AMD EPYC).", "r²SCAN single point (5 atoms, 756 k-points): 13 s on 4 vCPUs (AMD EPYC).", "Together these used 5.2 vCPU-minutes."]}}